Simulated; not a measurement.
{"formula": "Cs3Ag2I7", "space_group": "I4/mmm", "property": "plasma frequency and Fermi velocity", "method": {"name": "r²SCAN+rVV10", "program": "The DFT code and BoltzTraP2 26.3.1", "known_error": "In our tests on 28 metals, its plasma frequencies missed the measured ones by 13% in the median and were mostly too high, most of all in the magnets Fe and FeSn, at 1.7 and 2.6 times the measured."}, "notes": ["BoltzTraP2 interpolated the bands from 119 irreducible k-points. The sums over the Fermi surface are at 300 K, without spin–orbit coupling. The plasma frequency is Drude's, unscreened. All electrons are taken to have one mean free path λ, which isn't calculated. Correlations that make electrons heavier are left out."], "caution": "The crystal's structure or ground state is in some doubt; see the notes after the results.", "values": {"plasma_frequency_eV": 2.19, "rms_fermi_velocity_1e5_m_per_s": 5.87, "resistivity_times_mean_free_path_1e-16_ohm_m2": 61.5, "lowest_plasma_frequency_eV": 0.33, "highest_plasma_frequency_eV": 2.67, "resistivity_times_mean_free_path_along_best_axis_1e-16_ohm_m2": 41.4, "resistivity_times_mean_free_path_along_worst_axis_1e-16_ohm_m2": null}, "structure": {"cell": {"a": 5.772, "c": 29.963}, "sites": [["Cs", "2a", 0, 0, 0], ["Cs", "4e", 0, 0, 0.1794], ["Ag", "4e", 0, 0, 0.4028], ["I", "2b", 0, 0, 0.5], ["I", "4e", 0, 0, 0.3062], ["I", "8g", 0, 0.5, 0.0913]], "relaxed_in": "r²SCAN+rVV10", "starting_structure": "a calculated one from the Alexandria database"}, "ground_state": {"method": "r²SCAN+rVV10", "program": "dft", "energy_above_hull_meV_per_atom": 8, "magnetic_order": "none"}, "notes_on_the_results": {"notes": ["The plasma frequency is 2.67 eV in the ab plane and 0.33 along c, with a root mean square of 2.19. On their own k-mesh, these sums have 0.22 states per eV and atom at the Fermi level.", "The resistivity times λ is 41.4 × 10⁻¹⁶ Ω m² in the ab plane and 2400 along c, with a harmonic mean of 61.5. A product of over 999 isn't given as a value, since it is only rough, and the k-mesh's noise can make it far too low.", "The remaining notes are on the crystal's structure and ground state.", "By the formula's charges, there are holes on its Ag or its anions, which r²SCAN+rVV10 may spread too far. So the real crystal may have moments or a gap, as most other salts with such holes do in our calculations."]}, "run_times": {"this_property": ["r²SCAN+rVV10 single point with band energies, 5 runs (12 atoms, 100 k-points): from 18 s (bands at 22 k-points) to 47 s (bands at 320 k-points) on 16 vCPUs (Intel Xeon), summing to 2.7 min.", "BoltzTraP2, band interpolation and Boltzmann transport, 3 runs (12 atoms, 7 bands): from 2 s (119 irreducible k-points) to 3 s (60 irreducible k-points) on 4 vCPUs (AMD EPYC), summing to 8 s.", "Together these used 43 vCPU-minutes."]}}